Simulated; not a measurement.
{"formula": "SrMnPF", "space_group": "P4/nmm", "property": "effective masses", "method": {"name": "r²SCAN without spin–orbit coupling or phonons, as the bare bands' conductivity masses, averaged over each edge's carriers at 300 K", "program": "The DFT code and BoltzTraP2 26.3.1", "known_error": "We have no test on magnets, whose masses depend strongly on the functional."}, "notes": ["A carrier's mass is the harmonic mean over directions.", "The distance to the next band is the least at one k-point, among the states within 0.1 eV of the edge.", "Spin–orbit coupling splits a degenerate valence top, and can make the holes' density-of-states mass lighter.", "The moments are held in their order, which a real crystal may have lost at 300 K. Another order, even of nearly the same energy, can halve or double a heavy mass.", "Values are capped at 50 mₑ. A heavier mass is only rough, and the interpolation's noise can make it far too light.", "The remaining notes are on the crystal's structure and ground state.", "r²SCAN can choose the wrong magnetic order, or give one to a crystal that really has none."], "caution": "Some of these results are doubtful; see the notes after them.", "values": {"electron_mass_mₑ": 2.9, "electron_masses_by_direction_mₑ": {"in the ab plane": 1.9, "along c": "over 50"}, "electron_density_of_states_mass_mₑ": 6.9, "effective_density_of_conduction_states_at_300_K_per_cm3": 4.5e+20, "conduction_bottom_at": "M", "distance_to_the_next_conduction_band_of_its_spin_eV": 0.0, "hole_mass_mₑ": 0.76, "hole_masses_by_direction_mₑ": {"in the ab plane": 0.5, "along c": "over 50"}, "hole_density_of_states_mass_mₑ": 3.4, "effective_density_of_valence_states_at_300_K_per_cm3": 1.6e+20, "valence_top_at": "Γ", "distance_to_the_next_valence_band_of_its_spin_eV": 0.0}, "structure": {"origin_choice": 2, "cell": {"a": 4.038, "c": 8.965}, "sites": [["Sr", "2c", 0.25, 0.25, 0.3419], ["Mn", "2a", 0.75, 0.25, 0], ["P", "2c", 0.25, 0.25, 0.8454], ["F", "2b", 0.75, 0.25, 0.5]], "relaxed_in": "r²SCAN", "starting_structure": "a calculated one from the Materials Project"}, "ground_state": {"method": "r²SCAN", "program": "dft", "energy_above_hull_meV_per_atom": 0, "magnetic_order": "antiferromagnetic"}, "notes_on_the_results": {"notes": ["Electrons, whose edge lies at M: 1.94 mₑ in the ab plane and 72 along c, with a harmonic mean of 2.87. Their density-of-states mass, with all bands and valleys, is 6.89 mₑ. Two bands of one spin meet at the edge.", "Holes, whose edge lies at Γ: 0.50 mₑ in the ab plane and 790 along c, with a harmonic mean of 0.76. Their density-of-states mass, with all bands and valleys, is 3.41 mₑ. Two bands of one spin meet at the edge.", "The gap of these bands, 1.00 eV, is well under HSE06's, 1.91, but HSE06 can overstate the gaps of such compounds, so either may be the nearer.", "The remaining notes are on the crystal's structure and ground state.", "Without a U, the gap in r²SCAN of a compound with moments on an open d shell can be several times too narrow."]}, "run_times": {"this_property": ["r²SCAN single point with band energies, 2 runs (8 atoms, 294 k-points, spin-polarised): 39 s (bands at 1 k-point) and 43 s (bands at 50 k-points) on 4 vCPUs (AMD EPYC).", "r²SCAN single point with band energies, 5 runs (8 atoms, 294 k-points, spin-polarised): from 19 s (bands at 214 k-points) to 27 s (bands at 320 k-points) on 16 vCPUs (AMD EPYC), summing to 1.9 min.", "BoltzTraP2, band interpolation and Boltzmann transport (8 atoms, 10 bands, 723 irreducible k-points): 35 s on 4 vCPUs (AMD EPYC).", "Together these used 39 vCPU-minutes."]}}